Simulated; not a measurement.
{"material": "amorphous Al₂Hf₂O₇ on InGaAs₂", "family": "amorphous insulators on silicon, germanium and other cubic channels", "design": {"channel": "InGaAs2", "host": "Al", "guest": "Hf", "share": 0.5, "nitrogen": 0}, "what": "one periodic stack of amorphous Al₂Hf₂O₇ and InGaAs₂(001), with two interfaces", "formula": "Al28Ga24Hf28In24As40O110", "method": "A stack is periodic, with two abrupt interfaces on InGaAs₂(001), and has no native oxide, interlayer, hydrogen or fixed charge. Both of the channel's faces end in Ga and In. The insulator has just enough extra anions to take the electrons of the faces' cut bonds. The channel is an unstrained, ordered cell of eight atoms, and not a random alloy. The insulator was melted and quenched between the faces by the learned potential PET-MAD, with every mass set to 25 u, under restraints that keep the channel whole, its back bonds free of anions, the anions apart and the film unpolarised. Then r²SCAN relaxed it for up to about eight steps at one k-point, with the channel's inner planes held, and lined up the two sides by the potentials at their atoms. The insulator's edges are medians over 6 cells of the glass alone, which PET-MAD quenched and r²SCAN relaxed. They are from PBE0 with 1/ε∞ of exact exchange, in one snapshot of PET-MAD's zero-point and 300 K vibrations. The channel's edges are HSE06's at r²SCAN's lattice, with the valence edge raised as spin–orbit coupling raises r²SCAN's. The code is our DFT code, but for the channel's lattice and spin–orbit shift and the glass's ε∞, which are VASP's.", "check_against_measurements": {"summary": "This method failed its check, against internal photoemission from one group on 12 channels and photoemission from seven groups on silicon. Between channels, a change in the insulator's conduction edge over the channel's valence edge was 0.68 eV off (root mean square), where 0.5 was allowed and predicting no change gives 0.70. A change of insulator was 0.69 eV off for electrons, against 0.64, and 0.87 for holes, against 0.92. Without silica, both were about twice as far off as predicting no change. Against internal photoemission, the conduction edges of insulators other than silica lay 0.5 eV too low on silicon, on average, and 0.5 eV too high on germanium. Barriers for holes were 0.7 eV too high on average, and Al₂O₃'s and HfO₂'s on silicon 0.9 to 2.3 eV too high. Nine of the alloy channels weren't compared, SiGe among them. The channel's gap, which the barrier for electrons subtracts, is unchecked, as are the density, the permittivity and the bonds.", "properties": {}}, "caveats": ["The potential feels no long-range field, and it sets where the ions near the interface end up, and so the interface's dipole. Melting eight pairs again in r²SCAN moved their mean barriers by up to 0.7 eV, and the standard errors leave that out.", "A stack has a gap if r²SCAN gives it over 0.3 eV at its one k-point. The others are averaged in, and the mean is unsound if they are the majority.", "By our own rule, a cell is partly crystallised if its cations' strongest Bragg peak is over half a perfect crystal's. Glassy ones have 0.15 to 0.4 of it, and some lie between.", "The hybrid's gaps of these glasses can miss those of real films by about 2 eV either way. Silica's is 9.9 eV against a measured 8.9 (Afanas'ev and Stesmans, 2000)."], "against_photoemission": "This very pair wasn't compared. In the check's Al₂O₃ on InGaAs₂, the insulator's conduction edge over the channel's valence edge is 0.27 eV below one group's measured value, and the barrier for holes is 1.33 eV above what follows from that group's gap of the insulator. In the check's HfO₂ on InGaAs₂, the insulator's conduction edge over the channel's valence edge is within 0.1 eV of one group's measured value, and the barrier for holes is 0.55 eV above what follows from that group's gap of the insulator. This design may miss by another amount.", "this_stack": {"electron_barrier_ev": 2.922, "hole_barrier_ev": 3.2, "r2scan_gap_at_one_k_point_ev": 1.506}, "mean_of_all_stacks": {"electron_barrier_ev": 3.043, "hole_barrier_ev": 3.079, "percent_with_a_gap": 100.0}, "partly_crystallised": false, "strongest_bragg_peak_of_the_cations": 0.159, "mean_atom_of_the_channel_faces": {"bonds_to_insulator_anions": 2.25, "bonds_to_insulator_cations": 0.188, "bonds_along_the_face": 0.0, "share_with_under_four_bonds": 0.062}, "largest_force_left_ev_angstrom": 0.081, "quench_ps": 14.1, "structure_from_learned_potential": {"lattice_angstrom": [[11.782, 0.0, 0.0], [0.0, 11.782, 0.0], [0.0, 0.0, 31.702]], "sites_fractional": [["Ga", 0.0103, 0.9835, 0.4669], ["In", 0.2329, 0.2636, 0.4639], ["Ga", 0.9536, 0.4831, 0.4643], ["In", 0.3159, 0.7965, 0.4628], ["Ga", 0.5038, 0.0245, 0.454], ["In", 0.7517, 0.226, 0.456], ["Ga", 0.4881, 0.478, 0.4678], ["In", 0.7472, 0.8123, 0.4767], ["As", 0.106, 0.3915, 0.418], ["As", 0.3717, 0.1428, 0.4157], ["As", 0.1312, 0.867, 0.422], ["As", 0.403, 0.6284, 0.421], ["As", 0.6161, 0.3718, 0.4196], ["As", 0.9066, 0.1164, 0.4157], ["As", 0.6198, 0.8899, 0.4146], ["As", 0.8694, 0.646, 0.4267], ["Ga", 0.0049, 0.2552, 0.3712], ["In", 0.2492, 0.0016, 0.3714], ["Ga", 0.9993, 0.7434, 0.3751], ["In", 0.2549, 0.509, 0.3736], ["Ga", 0.4993, 0.2553, 0.371], ["In", 0.7587, 0.007, 0.3698], ["Ga", 0.5101, 0.7542, 0.3715], ["In", 0.7531, 0.5081, 0.3751], ["As", 0.1151, 0.125, 0.3252], ["As", 0.385, 0.375, 0.3252], ["As", 0.1151, 0.625, 0.3252], ["As", 0.385, 0.875, 0.3252], ["As", 0.6151, 0.125, 0.3252], ["As", 0.885, 0.375, 0.3252], ["As", 0.6151, 0.625, 0.3252], ["As", 0.885, 0.875, 0.3252], ["Ga", 0.0, 0.0, 0.2787], ["In", 0.25, 0.25, 0.2787], ["Ga", 0.0, 0.5, 0.2787], ["In", 0.25, 0.75, 0.2787], ["Ga", 0.5, 0.0, 0.2787], ["In", 0.75, 0.25, 0.2787], ["Ga", 0.5, 0.5, 0.2787], ["In", 0.75, 0.75, 0.2787], ["As", 0.1151, 0.375, 0.2323], ["As", 0.385, 0.125, 0.2323], ["As", 0.1151, 0.875, 0.2323], ["As", 0.385, 0.625, 0.2323], ["As", 0.6151, 0.375, 0.2323], ["As", 0.885, 0.125, 0.2323], ["As", 0.6151, 0.875, 0.2323], ["As", 0.885, 0.625, 0.2323], ["Ga", 0.0, 0.25, 0.1858], ["In", 0.25, 0.0, 0.1858], ["Ga", 0.0, 0.75, 0.1858], ["In", 0.25, 0.5, 0.1858], ["Ga", 0.5, 0.25, 0.1858], ["In", 0.75, 0.0, 0.1858], ["Ga", 0.5, 0.75, 0.1858], ["In", 0.75, 0.5, 0.1858], ["As", 0.1151, 0.125, 0.1394], ["As", 0.385, 0.375, 0.1394], ["As", 0.1151, 0.625, 0.1394], ["As", 0.385, 0.875, 0.1394], ["As", 0.6151, 0.125, 0.1394], ["As", 0.885, 0.375, 0.1394], ["As", 0.6151, 0.625, 0.1394], ["As", 0.885, 0.875, 0.1394], ["Ga", 0.9975, 0.0013, 0.0939], ["In", 0.2499, 0.253, 0.0922], ["Ga", 0.9926, 0.5033, 0.0946], ["In", 0.2524, 0.7494, 0.0916], ["Ga", 0.5013, 0.0028, 0.0941], ["In", 0.7479, 0.2548, 0.0916], ["Ga", 0.4925, 0.5086, 0.0943], ["In", 0.7511, 0.7555, 0.091], ["As", 0.1143, 0.3908, 0.0482], ["As", 0.3934, 0.1312, 0.0484], ["As", 0.1168, 0.8837, 0.0482], ["As", 0.393, 0.6333, 0.0442], ["As", 0.6117, 0.3929, 0.0488], ["As", 0.885, 0.1261, 0.0448], ["As", 0.6263, 0.8985, 0.0448], ["As", 0.8945, 0.631, 0.0452], ["Ga", 0.0393, 0.2289, 0.0114], ["In", 0.2673, 0.9957, 0.0058], ["Ga", 0.0293, 0.7448, 0.0005], ["In", 0.2472, 0.5134, 0.0], ["Ga", 0.4781, 0.2861, 0.0048], ["In", 0.7308, 0.0438, 0.9909], ["Ga", 0.5026, 0.7839, 0.0006], ["In", 0.7266, 0.5408, 0.0044], ["Al", 0.6301, 0.6282, 0.5341], ["O", 0.4454, 0.861, 0.6101], ["Hf", 0.3893, 0.8999, 0.9201], ["O", 0.8931, 0.7836, 0.7833], ["O", 0.527, 0.1389, 0.7337], ["O", 0.1353, 0.6554, 0.8867], ["O", 0.6313, 0.5601, 0.7825], ["O", 0.2131, 0.8542, 0.9072], ["Al", 0.1464, 0.7869, 0.6977], ["Hf", 0.1447, 0.1437, 0.5569], ["O", 0.9548, 0.8571, 0.5883], ["Al", 0.9146, 0.0583, 0.8077], ["Hf", 0.56, 0.6042, 0.7257], ["Hf", 0.6564, 0.3087, 0.935], ["Al", 0.5423, 0.4033, 0.567], ["O", 0.2607, 0.3271, 0.6788], ["O", 0.8586, 0.0805, 0.6735], ["Al", 0.6743, 0.1266, 0.751], ["Al", 0.4216, 0.8121, 0.6624], ["Hf", 0.3022, 0.658, 0.7739], ["O", 0.8356, 0.088, 0.8518], ["O", 0.8873, 0.9118, 0.4915], ["Hf", 0.1515, 0.0905, 0.7926], ["O", 0.1807, 0.2415, 0.8176], ["O", 0.2672, 0.2429, 0.5297], ["O", 0.8794, 0.5822, 0.7415], ["O", 0.2067, 0.2136, 0.6144], ["O", 0.4278, 0.3973, 0.8486], ["Al", 0.4269, 0.6873, 0.8666], ["O", 0.5474, 0.8559, 0.9453], ["O", 0.7068, 0.8551, 0.881], ["O", 0.7078, 0.2868, 0.6487], ["Al", 0.2561, 0.1965, 0.7195], ["Al", 0.9685, 0.8931, 0.7513], ["O", 0.7669, 0.4444, 0.9506], ["Hf", 0.1243, 0.8552, 0.8526], ["O", 0.4703, 0.3491, 0.671], ["O", 0.5013, 0.1292, 0.6341], ["O", 0.1701, 0.5098, 0.6249], ["O", 0.2804, 0.7636, 0.6701], ["O", 0.738, 0.8969, 0.5458], ["Al", 0.439, 0.1795, 0.8747], ["O", 0.829, 0.0161, 0.9362], ["Hf", 0.5718, 0.8656, 0.7491], ["O", 0.5374, 0.9995, 0.5585], ["Hf", 0.6539, 0.1252, 0.5439], ["O", 0.1969, 0.0229, 0.851], ["Hf", 0.3831, 0.9235, 0.5529], ["Hf", 0.8373, 0.2135, 0.6234], ["Hf", 0.0596, 0.5299, 0.7447], ["O", 0.071, 0.4416, 0.6968], ["O", 0.0243, 0.0108, 0.9076], ["O", 0.6783, 0.7366, 0.7283], ["Al", 0.217, 0.6537, 0.634], ["Hf", 0.0285, 0.3267, 0.8389], ["Hf", 0.7181, 0.2379, 0.8447], ["O", 0.6605, 0.3584, 0.8025], ["O", 0.0717, 0.3581, 0.5802], ["Hf", 0.5869, 0.9499, 0.8448], ["O", 0.3147, 0.2345, 0.9025], ["Hf", 0.6384, 0.7282, 0.9189], ["Hf", 0.3736, 0.2384, 0.6315], ["Hf", 0.9351, 0.1749, 0.7194], ["O", 0.9927, 0.4578, 0.893], ["O", 0.4689, 0.0324, 0.885], ["O", 0.4498, 0.7408, 0.7519], ["O", 0.7598, 0.5734, 0.5432], ["O", 0.1609, 0.6994, 0.5816], ["O", 0.7042, 0.8924, 0.6452], ["O", 0.0993, 0.9006, 0.7263], ["Hf", 0.801, 0.4615, 0.7851], ["Al", 0.1349, 0.5096, 0.8936], ["Hf", 0.8972, 0.9815, 0.5535], ["O", 0.6723, 0.8403, 0.8042], ["O", 0.6092, 0.2784, 0.5553], ["O", 0.3357, 0.3048, 0.751], ["Hf", 0.1133, 0.3506, 0.6436], ["O", 0.5612, 0.6221, 0.8785], ["Hf", 0.8277, 0.4931, 0.8914], ["Al", 0.2853, 0.6484, 0.5568], ["Al", 0.3401, 0.3516, 0.937], ["O", 0.2222, 0.7722, 0.8129], ["O", 0.8783, 0.8392, 0.7068], ["O", 0.3347, 0.7628, 0.5286], ["O", 0.4022, 0.9422, 0.4882], ["O", 0.0554, 0.0121, 0.5226], ["O", 0.3632, 0.8541, 0.9836], ["O", 0.3602, 0.6275, 0.6049], ["O", 0.6481, 0.4868, 0.6986], ["O", 0.3281, 0.3404, 0.9932], ["O", 0.59, 0.7038, 0.5816], ["O", 0.6227, 0.6675, 0.9778], ["Al", 0.4754, 0.0719, 0.6845], ["O", 0.1181, 0.1656, 0.9696], ["Al", 0.7875, 0.9491, 0.6853], ["O", 0.6121, 0.7158, 0.4923], ["O", 0.3361, 0.126, 0.6816], ["O", 0.7644, 0.0794, 0.5912], ["O", 0.2402, 0.4672, 0.9324], ["O", 0.2321, 0.5131, 0.5413], ["O", 0.4727, 0.8288, 0.8637], ["O", 0.4742, 0.9227, 0.6954], ["Al", 0.9267, 0.9023, 0.9218], ["O", 0.6857, 0.9892, 0.7257], ["O", 0.9784, 0.4224, 0.7843], ["O", 0.4004, 0.5315, 0.7287], ["O", 0.6698, 0.4205, 0.8797], ["O", 0.7963, 0.2361, 0.908], ["Al", 0.3131, 0.3828, 0.537], ["O", 0.8505, 0.359, 0.8395], ["O", 0.9446, 0.8285, 0.8701], ["O", 0.9875, 0.4813, 0.5244], ["O", 0.6135, 0.1095, 0.4818], ["O", 0.9408, 0.8086, 0.9617], ["O", 0.813, 0.1648, 0.5178], ["O", 0.2167, 0.5006, 0.7772], ["O", 0.0792, 0.721, 0.6544], ["O", 0.0727, 0.2256, 0.503], ["O", 0.0311, 0.9566, 0.8058], ["Hf", 0.5625, 0.4855, 0.8351], ["O", 0.3628, 0.7028, 0.9162], ["Al", 0.8254, 0.7225, 0.7363], ["O", 0.8486, 0.3619, 0.5817], ["O", 0.9701, 0.5915, 0.5915], ["O", 0.26, 0.0196, 0.567], ["Hf", 0.6286, 0.8741, 0.5924], ["Al", 0.6128, 0.3937, 0.6588], ["Hf", 0.9385, 0.2892, 0.5311], ["O", 0.7874, 0.2268, 0.7449], ["O", 0.3999, 0.6039, 0.8228], ["O", 0.4886, 0.9683, 0.7914], ["O", 0.5094, 0.6871, 0.6669], ["O", 0.8613, 0.3605, 0.4791], ["O", 0.6326, 0.1906, 0.9796], ["O", 0.791, 0.6593, 0.902], ["Al", 0.4345, 0.1071, 0.7784], ["O", 0.6554, 0.107, 0.8075], ["O", 0.5329, 0.5094, 0.5264], ["O", 0.2922, 0.0343, 0.9419], ["O", 0.1551, 0.669, 0.976], ["O", 0.3657, 0.3944, 0.4852], ["Al", 0.5084, 0.621, 0.6172], ["O", 0.584, 0.2199, 0.8836], ["O", 0.1556, 0.6751, 0.7352], ["Al", 0.2158, 0.7132, 0.9274], ["O", 0.8164, 0.5807, 0.8301], ["Al", 0.9008, 0.1235, 0.902], ["O", 0.4107, 0.195, 0.8211], ["Al", 0.02, 0.732, 0.6029], ["Hf", 0.2973, 0.3643, 0.8112], ["Hf", 0.8095, 0.7582, 0.8404], ["O", 0.2948, 0.0853, 0.7599], ["Al", 0.3704, 0.3971, 0.7089], ["O", 0.9719, 0.1485, 0.5783], ["Al", 0.8705, 0.5069, 0.564], ["O", 0.1104, 0.1709, 0.73], ["O", 0.9675, 0.2649, 0.6636], ["Hf", 0.1656, 0.1155, 0.9108], ["O", 0.9893, 0.1828, 0.7981], ["O", 0.4921, 0.3541, 0.9453], ["Al", 0.0963, 0.5064, 0.5709], ["O", 0.1716, 0.4231, 0.8513], ["O", 0.5767, 0.4841, 0.6133], ["O", 0.4017, 0.3614, 0.5813], ["O", 0.025, 0.2152, 0.8879], ["O", 0.8928, 0.0254, 0.754]]}, "structure_after_r2scan": {"lattice_angstrom": [[11.782, 0.0, 0.0], [0.0, 11.782, 0.0], [0.0, 0.0, 31.702]], "sites_fractional": [["Ga", 0.004, 0.9786, 0.4661], ["In", 0.2282, 0.2497, 0.4623], ["Ga", 0.9523, 0.4713, 0.4645], ["In", 0.308, 0.7846, 0.4618], ["Ga", 0.4995, 0.0109, 0.4527], ["In", 0.7463, 0.2171, 0.4553], ["Ga", 0.4816, 0.4671, 0.468], ["In", 0.744, 0.793, 0.4774], ["As", 0.1036, 0.3842, 0.4178], ["As", 0.3708, 0.1344, 0.4149], ["As", 0.1265, 0.8615, 0.4214], ["As", 0.4001, 0.6199, 0.4205], ["As", 0.6126, 0.3659, 0.4197], ["As", 0.9029, 0.111, 0.4146], ["As", 0.6189, 0.8776, 0.415], ["As", 0.8716, 0.6378, 0.4273], ["Ga", 0.0014, 0.2514, 0.371], ["In", 0.2451, 0.9962, 0.3712], ["Ga", 0.9967, 0.7409, 0.3748], ["In", 0.2511, 0.5043, 0.3738], ["Ga", 0.4968, 0.2515, 0.3708], ["In", 0.7533, 0.0008, 0.3702], ["Ga", 0.5063, 0.7495, 0.3715], ["In", 0.75, 0.5044, 0.3758], ["As", 0.1151, 0.125, 0.3252], ["As", 0.385, 0.375, 0.3252], ["As", 0.1151, 0.625, 0.3252], ["As", 0.385, 0.875, 0.3252], ["As", 0.6151, 0.125, 0.3252], ["As", 0.885, 0.375, 0.3252], ["As", 0.6151, 0.625, 0.3252], ["As", 0.885, 0.875, 0.3252], ["Ga", 0.0, 0.0, 0.2787], ["In", 0.25, 0.25, 0.2787], ["Ga", 0.0, 0.5, 0.2787], ["In", 0.25, 0.75, 0.2787], ["Ga", 0.5, 0.0, 0.2787], ["In", 0.75, 0.25, 0.2787], ["Ga", 0.5, 0.5, 0.2787], ["In", 0.75, 0.75, 0.2787], ["As", 0.1151, 0.375, 0.2323], ["As", 0.385, 0.125, 0.2323], ["As", 0.1151, 0.875, 0.2323], ["As", 0.385, 0.625, 0.2323], ["As", 0.6151, 0.375, 0.2323], ["As", 0.885, 0.125, 0.2323], ["As", 0.6151, 0.875, 0.2323], ["As", 0.885, 0.625, 0.2323], ["Ga", 0.0, 0.25, 0.1858], ["In", 0.25, 0.0, 0.1858], ["Ga", 0.0, 0.75, 0.1858], ["In", 0.25, 0.5, 0.1858], ["Ga", 0.5, 0.25, 0.1858], ["In", 0.75, 0.0, 0.1858], ["Ga", 0.5, 0.75, 0.1858], ["In", 0.75, 0.5, 0.1858], ["As", 0.1151, 0.125, 0.1394], ["As", 0.385, 0.375, 0.1394], ["As", 0.1151, 0.625, 0.1394], ["As", 0.385, 0.875, 0.1394], ["As", 0.6151, 0.125, 0.1394], ["As", 0.885, 0.375, 0.1394], ["As", 0.6151, 0.625, 0.1394], ["As", 0.885, 0.875, 0.1394], ["Ga", 0.9988, 0.9985, 0.0935], ["In", 0.2509, 0.2503, 0.0922], ["Ga", 0.9949, 0.5001, 0.0949], ["In", 0.2531, 0.7474, 0.0912], ["Ga", 0.5039, 0.9989, 0.0933], ["In", 0.751, 0.2496, 0.0916], ["Ga", 0.4953, 0.5051, 0.0936], ["In", 0.7522, 0.7521, 0.0908], ["As", 0.1099, 0.3815, 0.0476], ["As", 0.3896, 0.1226, 0.0478], ["As", 0.1114, 0.8748, 0.0471], ["As", 0.3886, 0.6238, 0.043], ["As", 0.6084, 0.3803, 0.0487], ["As", 0.8838, 0.1181, 0.0437], ["As", 0.623, 0.8872, 0.0436], ["As", 0.8916, 0.6213, 0.0456], ["Ga", 0.0363, 0.2211, 0.0092], ["In", 0.2616, 0.9871, 0.0051], ["Ga", 0.0235, 0.7315, 0.0003], ["In", 0.2425, 0.5005, 0.999], ["Ga", 0.4719, 0.2763, 0.0045], ["In", 0.7301, 0.0287, 0.9909], ["Ga", 0.4965, 0.7702, 0.0001], ["In", 0.7309, 0.5195, 0.0044], ["Al", 0.627, 0.6081, 0.533], ["O", 0.4436, 0.8394, 0.6086], ["Hf", 0.3769, 0.8781, 0.9199], ["O", 0.8835, 0.7597, 0.7825], ["O", 0.5169, 0.1136, 0.7327], ["O", 0.1241, 0.6304, 0.8851], ["O", 0.6216, 0.5397, 0.7815], ["O", 0.2022, 0.8312, 0.9059], ["Al", 0.1424, 0.7636, 0.6965], ["Hf", 0.1416, 0.1226, 0.5553], ["O", 0.9566, 0.8358, 0.5872], ["Al", 0.9048, 0.0351, 0.8056], ["Hf", 0.5527, 0.5794, 0.7243], ["Hf", 0.6503, 0.2879, 0.9343], ["Al", 0.5353, 0.3842, 0.5668], ["O", 0.2546, 0.3028, 0.6772], ["O", 0.8516, 0.0567, 0.6717], ["Al", 0.6643, 0.103, 0.7499], ["Al", 0.4173, 0.789, 0.6606], ["Hf", 0.2951, 0.634, 0.7738], ["O", 0.8266, 0.0653, 0.8498], ["O", 0.8786, 0.9068, 0.489], ["Hf", 0.1425, 0.0651, 0.7908], ["O", 0.1711, 0.2165, 0.8153], ["O", 0.2617, 0.2242, 0.5279], ["O", 0.8725, 0.5591, 0.7398], ["O", 0.1996, 0.1907, 0.6132], ["O", 0.4227, 0.3747, 0.8451], ["Al", 0.4179, 0.6644, 0.868], ["O", 0.5365, 0.8253, 0.9437], ["O", 0.6963, 0.8296, 0.8808], ["O", 0.7022, 0.2626, 0.6466], ["Al", 0.2484, 0.1702, 0.7181], ["Al", 0.9613, 0.868, 0.7504], ["O", 0.7624, 0.4232, 0.9493], ["Hf", 0.1141, 0.8325, 0.8514], ["O", 0.4652, 0.3232, 0.6702], ["O", 0.4937, 0.1043, 0.6328], ["O", 0.1661, 0.4861, 0.6243], ["O", 0.2759, 0.741, 0.6681], ["O", 0.743, 0.858, 0.5458], ["Al", 0.4316, 0.1566, 0.8744], ["O", 0.8205, 0.9963, 0.9348], ["Hf", 0.5634, 0.8406, 0.7487], ["O", 0.5409, 0.975, 0.5551], ["Hf", 0.6491, 0.11, 0.5418], ["O", 0.1871, 0.9994, 0.8494], ["Hf", 0.3832, 0.9038, 0.5514], ["Hf", 0.8326, 0.1891, 0.6216], ["Hf", 0.0537, 0.5068, 0.7433], ["O", 0.065, 0.4177, 0.6958], ["O", 0.0161, 0.9901, 0.9071], ["O", 0.6701, 0.7131, 0.7272], ["Al", 0.213, 0.6296, 0.6329], ["Hf", 0.0202, 0.3038, 0.8363], ["Hf", 0.7076, 0.2158, 0.8433], ["O", 0.6519, 0.3382, 0.8013], ["O", 0.0687, 0.3379, 0.5784], ["Hf", 0.5744, 0.9224, 0.8452], ["O", 0.3082, 0.2152, 0.9015], ["Hf", 0.6365, 0.7005, 0.9204], ["Hf", 0.3671, 0.2146, 0.6304], ["Hf", 0.927, 0.1516, 0.7182], ["O", 0.986, 0.4315, 0.8902], ["O", 0.461, 0.0098, 0.8857], ["O", 0.4411, 0.7161, 0.7505], ["O", 0.7563, 0.5502, 0.5405], ["O", 0.153, 0.6704, 0.5799], ["O", 0.7002, 0.8692, 0.6444], ["O", 0.0923, 0.8754, 0.7254], ["Hf", 0.793, 0.438, 0.7831], ["Al", 0.1272, 0.4844, 0.8918], ["Hf", 0.8951, 0.9577, 0.5526], ["O", 0.6623, 0.8159, 0.804], ["O", 0.6029, 0.2609, 0.5545], ["O", 0.3273, 0.2785, 0.7494], ["Hf", 0.1069, 0.3271, 0.6421], ["O", 0.5518, 0.6, 0.8801], ["Hf", 0.8209, 0.4671, 0.8893], ["Al", 0.2807, 0.628, 0.5549], ["Al", 0.3316, 0.3317, 0.9368], ["O", 0.2104, 0.7488, 0.8116], ["O", 0.8709, 0.8148, 0.7059], ["O", 0.3268, 0.7456, 0.5275], ["O", 0.3991, 0.9263, 0.4865], ["O", 0.0539, 0.9895, 0.5223], ["O", 0.359, 0.8465, 0.984], ["O", 0.3558, 0.6067, 0.6029], ["O", 0.6433, 0.4607, 0.6987], ["O", 0.322, 0.3297, 0.9931], ["O", 0.5881, 0.6813, 0.5808], ["O", 0.628, 0.647, 0.9793], ["Al", 0.4674, 0.0466, 0.6833], ["O", 0.1119, 0.1586, 0.9665], ["Al", 0.7808, 0.9262, 0.6852], ["O", 0.6081, 0.6924, 0.4902], ["O", 0.3283, 0.1008, 0.6799], ["O", 0.7598, 0.0537, 0.5879], ["O", 0.2316, 0.4468, 0.931], ["O", 0.2279, 0.4922, 0.54], ["O", 0.4563, 0.8071, 0.8623], ["O", 0.4675, 0.8981, 0.6944], ["Al", 0.9177, 0.8825, 0.9209], ["O", 0.6773, 0.9653, 0.725], ["O", 0.9711, 0.3984, 0.7821], ["O", 0.395, 0.5048, 0.728], ["O", 0.6622, 0.3984, 0.8783], ["O", 0.7882, 0.2156, 0.9058], ["Al", 0.3086, 0.3629, 0.5361], ["O", 0.842, 0.3353, 0.8372], ["O", 0.9348, 0.8078, 0.8693], ["O", 0.9848, 0.465, 0.5243], ["O", 0.6081, 0.0976, 0.4802], ["O", 0.9328, 0.7887, 0.9607], ["O", 0.8057, 0.1547, 0.5163], ["O", 0.2104, 0.4764, 0.7764], ["O", 0.0756, 0.6975, 0.6533], ["O", 0.0676, 0.2022, 0.5006], ["O", 0.0209, 0.9323, 0.8043], ["Hf", 0.555, 0.467, 0.8343], ["O", 0.3505, 0.6807, 0.9168], ["Al", 0.8171, 0.6986, 0.7353], ["O", 0.8454, 0.3405, 0.5807], ["O", 0.9625, 0.5688, 0.5924], ["O", 0.2631, 0.0035, 0.565], ["Hf", 0.6279, 0.8523, 0.5912], ["Al", 0.6074, 0.3689, 0.6584], ["Hf", 0.9365, 0.2721, 0.5295], ["O", 0.7779, 0.2024, 0.7432], ["O", 0.3932, 0.5844, 0.8231], ["O", 0.4801, 0.9436, 0.7908], ["O", 0.5034, 0.6632, 0.6656], ["O", 0.862, 0.347, 0.4775], ["O", 0.6328, 0.1742, 0.9798], ["O", 0.7868, 0.6342, 0.8999], ["Al", 0.426, 0.0818, 0.7778], ["O", 0.6445, 0.0861, 0.806], ["O", 0.5253, 0.4924, 0.527], ["O", 0.2778, 0.0137, 0.94], ["O", 0.1471, 0.6529, 0.9755], ["O", 0.3628, 0.3772, 0.4844], ["Al", 0.5039, 0.5992, 0.6157], ["O", 0.5754, 0.1982, 0.883], ["O", 0.1519, 0.6507, 0.7335], ["Al", 0.2028, 0.6902, 0.9256], ["O", 0.8076, 0.5565, 0.8282], ["Al", 0.8912, 0.102, 0.9], ["O", 0.4, 0.1686, 0.8208], ["Al", 0.0146, 0.7084, 0.6025], ["Hf", 0.29, 0.3374, 0.8098], ["Hf", 0.8001, 0.7344, 0.84], ["O", 0.2868, 0.0597, 0.7586], ["Al", 0.3642, 0.371, 0.7078], ["O", 0.967, 0.1284, 0.5765], ["Al", 0.865, 0.4858, 0.5638], ["O", 0.1028, 0.145, 0.728], ["O", 0.9605, 0.2412, 0.6621], ["Hf", 0.1551, 0.0971, 0.9084], ["O", 0.98, 0.1589, 0.7952], ["O", 0.4846, 0.3313, 0.9447], ["Al", 0.0925, 0.4881, 0.5706], ["O", 0.1654, 0.3974, 0.8499], ["O", 0.5707, 0.4616, 0.6134], ["O", 0.3957, 0.3387, 0.5806], ["O", 0.014, 0.1917, 0.8847], ["O", 0.8856, 0.0007, 0.7518]]}, "definitions": "The barrier for holes is the channel's valence edge less the insulator's, and that for electrons is the insulator's conduction edge less the channel's. By our own rule, the glass's valence edge passes over one filled level for every 20 anions, which in oxides usually puts it 0.2 to 0.7 eV under the highest, and with nitrogen can put it further. Its conduction edge passes over up to as many empty levels that are spread over fewer than ten atoms.", "run_times": ["r²SCAN and HSE06 on the channel's crystal in our DFT code (8 atoms): 279 s on 16 vCPUs (AMD EPYC).", "melt, quench and vibrations of the glass with PET-MAD, 6 runs (110 atoms): 1,183 to 3,055 s each on 4 vCPUs (AMD EPYC, Intel Xeon).", "r²SCAN relaxation of the glass in our DFT code, 6 runs (110 atoms): 103 to 421 s each on 16 vCPUs (AMD EPYC, Intel Xeon).", "levels of the glass in our DFT code, once with HSE06 and twice with dielectric-dependent PBE0, 6 runs (110 atoms): 289 to 497 s each on 16 vCPUs (AMD EPYC).", "melt and quench of the insulator on the channel with PET-MAD, 10 runs (254 atoms): 557 to 2,826 s each on 16 vCPUs (AMD EPYC, Intel Xeon).", "r²SCAN relaxation of the stack in our DFT code, 10 runs (254 atoms): 331 to 510 s each on 16 vCPUs (AMD EPYC, Intel Xeon)."]}